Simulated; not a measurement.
{"formula": "Zr5SnSb3", "space_group": "P6_3/mcm", "property": "relaxed structure and formation energy", "method": {"name": "r²SCAN", "program": "dft", "known_error": "On compounds other than oxides and halides in our tests, it missed measured formation enthalpies by 0.06 eV per atom and volumes by 1.6% on average. Its competing phases and elements may have used any of our builds. Put on one zero, their energies agreed within 0.13 meV per atom in nine of ten, but about one magnetic run in fifty ended in another state."}, "notes": ["A learned potential took the relaxation's first steps, and DFT finished it. No distortion of lower symmetry was looked for, except any that an order of spins or orbitals brings, so the crystal may be unstable against one.", "The values with spin–orbit coupling rest on a further run, with no atom moved. All the others leave it out.", "The hull is built from a list of measured and predicted phases of these elements, in the same method. Most of those were relaxed by a learned potential and then loosely by DFT, which in a few left the potential's cell as it was.", "In our tests the cohesive energies of 22 transition metals missed by 0.4 eV per atom on average, and a compound carries its elements' errors in proportion.", "The states at the Fermi level are averaged over about 0.1 eV.", "A label such as Zr1 counts that element's sites, in the structure's order.", "The formation energy is relative to ω-Zr (lower in r²SCAN than its usual form), grey Sn and rhombohedral Sb.", "Our list of phases has no other structure of this formula, so none was compared.", "r²SCAN puts grey tin, the reference for Sn, about 0.1 eV per atom too far below white tin, the metal (against the real difference in Mehl et al., arXiv:2010.07168). So a metal's formation energy can be about 0.1 eV too high for each Sn atom, as our fit to measured intermetallics also finds, with a wide scatter. That changes its energy above the hull only where elemental Sn is a competing phase."], "values": {"formation_energy_eV_per_atom": -0.76, "energy_above_hull_meV_per_atom": 33, "cohesive_energy_eV_per_atom": 5.13, "band_gap_eV": 0.0, "states_at_fermi_level_per_eV_per_atom": 0.66, "unenhanced_sommerfeld_coefficient_mJ_per_K2_per_mol_of_atoms": 1.56, "density_g_per_cm3": 7.84, "volume_Å3_per_atom": 22.12, "magnetic_order": "none", "formation_energy_with_spin_orbit_eV_per_atom": -0.762, "band_gap_with_spin_orbit_eV": 0.0, "states_at_fermi_level_with_spin_orbit_per_eV_per_atom": 0.65, "dimensions_of_bonding": 3, "is_polar": false, "nearest_neighbours_Å": {"Zr–Sn": 2.89, "Zr–Sb": 2.92, "Zr–Zr": 2.96}, "neighbours": {"Zr1": "8 Zr (2 at 2.96 and 6 at 3.52 Å) and 6 Sb at 3.10 Å", "Zr2": "2 Sn at 2.89 Å, 5 Sb (1 at 2.92, 2 at 3.06 and 2 at 3.10 Å) and 4 Zr at 3.52 Å", "Sn": "6 Zr at 2.89 Å and 2 Sn at 2.96 Å", "Sb": "9 Zr (1 at 2.92, 2 at 3.06 and 6 at 3.10 Å)"}, "shortest_distances_of_other_pairs_Å": {"Sb–Sb": 3.56, "Sn–Sb": 3.73}, "lowest_mixture_of_other_formulas": [{"formula": "Zr10Sn3Sb4", "space_group": "P31m", "share_of_atoms": 0.63, "formation_energy_eV_per_atom": -0.782, "structure_is_from": "our own calculations"}, {"formula": "ZrSb", "space_group": "Cmcm", "share_of_atoms": 0.37, "formation_energy_eV_per_atom": -0.814, "structure_is_from": "the Materials Project"}], "energy_above_that_mixture_meV_per_atom": 33}, "structure": {"cell": {"a": 8.817, "c": 5.913}, "sites": [["Zr", "4d", "1/3", "2/3", 0], ["Zr", "6g", 0.2813, 0, 0.25], ["Sn", "2b", 0, 0, 0], ["Sb", "6g", 0.612, 0, 0.25]], "relaxed_in": "r²SCAN", "before_relaxation": {"source": "a calculated one from the Open Quantum Materials Database", "space_group": "P6_3/mcm", "cell": {"a": 8.833, "c": 5.933}, "sites": [["Zr", "4d", "1/3", "2/3", 0], ["Zr", "6g", 0.2819, 0, 0.25], ["Sn", "2b", 0, 0, 0], ["Sb", "6g", 0.6126, 0, 0.25]]}}, "notes_on_the_results": {"notes": ["The relaxed crystal is itself among the listed phases, one built by analogy with a form of Zr₅GeSb₃.", "No lower state came from starting with parallel or opposed spins."]}, "run_times": {"relaxation_and_ground_state": ["The learned potential PET-MAD, first guess at the structure, which DFT may not use (18 atoms): 11 s on 4 vCPUs (Intel Xeon).", "r²SCAN single point, 6 runs (18 atoms): from 12 s to 39 s (both of those: 96 k-points, spin-polarised, light settings) on 4 vCPUs, summing to 2.6 min.", "r²SCAN single point, 5 runs: from 9 s (18 atoms, 324 k-points) to 35 s (36 atoms, 48 k-points, spin-polarised, light settings) on 16 vCPUs (AMD EPYC), summing to 94 s.", "r²SCAN relaxation (18 atoms, 175 k-points, 5 steps): 14 s on 16 vCPUs (AMD EPYC).", "r²SCAN single point with band energies (18 atoms, 175 k-points, bands at 78 k-points): 14 s on 16 vCPUs (AMD EPYC).", "r²SCAN single point with density of states (18 atoms, 80 k-points, 640-point k-mesh for the density of states): 12 s on 16 vCPUs (AMD EPYC).", "r²SCAN+SOC single point with density of states (18 atoms, 80 k-points, 640-point k-mesh for the density of states): 41 s on 16 vCPUs (AMD EPYC).", "Together these used 58 vCPU-minutes."]}}